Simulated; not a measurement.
{"step": "Rh(Me-amd)(CO)2* → Rh(CH3NC(CH3)NCH2)(CO)2* + H*", "covered_by": "NH*, 9 in the cell, or 5.7 a nm²", "abbreviations": {"Me-amd": "N,N'-dimethylacetamidinate, C4H9N2"}, "face": "Rh(111)", "about": "Part of a network of reactions for the thermal atomic layer deposition of Rh on itself. The slab was cut from the crystal at rev-vdW-DF2's lattice (a = 3.811 Å), and is 6.6 Å thick, with its lowest 50% of atoms held. In rev-vdW-DF2's tests of this slab with Cl, CO and an adatom, a finer k-mesh than the energies' moved an energy of adsorption by up to 0.01 eV (0.6%), a wider cell (where the site was the same) by 0.04 eV (2.1%), and more held layers by 0.06 eV (3.0%), where the percentages are of those energies' mean size. The clean slab has no moment in rev-vdW-DF2, but r²SCAN+rVV10 has a magnetic state that is 3 meV an atom lower, which isn't used.", "method": "Plane-wave PAW DFT in our DFT code. rev-vdW-DF2 made the structures and vibrations, from starts that learned potentials proposed, and r²SCAN+rVV10, optB88-vdW and RPBE are single points on those structures. optB88-vdW is close kin to rev-vdW-DF2, so their agreement shows little. RPBE has no dispersion, so it binds large fragments too weakly, to the slab and to each other. A star marks what is adsorbed. Energies are electronic, with no zero-point energy unless they say so. PET-MAD ran with D3 dispersion. The slab is Rh100, with its lowest 50 atoms held, in a cell of 1.57 nm² by 25 Å, with a dipole correction. Its k-mesh is 2×2 shifted for structures and 3×3 for energies, which are extrapolated from a Gaussian smearing of 0.2 eV. Each energy had a search for lower electronic states. rev-vdW-DF2's also tested for a magnet, and the other methods have spin only where it found one. In a bond or a structure the slab's atoms are marked (s) and the layer's (l), and z is from the slab's highest atom under the layer alone. Atoms count as bonded within 1.22 times the sum of their covalent radii plus 0.1 Å, and hollows of different stacking aren't told apart. Wavenumbers are with the slab held still, so by the reduced mass the stretch of a bond to one of its atoms is too low, by up to about half where that atom is much the lighter. The layer is held still too, so the stretch of a heavy atom's bond to one of its light atoms can be several times too low. The layer's copies are spectators, and whatever the equation names is added to them. Every structure has that same count, which stay whole on the slab but are arranged anew, and its energy is taken against the layer alone, as its own search arranged it, which needn't be the lowest way. What is added can squeeze the spectators into the rest of a small cell, which can cost more than on a wide face at this coverage. Only a metal atom that is added, bare or in a complex, may bond to spectators, and not if one of its ligands is their like. Any other bond to one counts as another species, and so as another step. Whether such a layer would form, or last at a process's temperature, isn't tested here. Each reactant and product is at its lowest found, in a cell of its own with the whole layer. But Rh(Me-amd)(CO)2* was sought by landing the free molecule, so a lower form may lie behind a barrier. A path may pass through such a form, and the values still count from the given one.", "the_layer_alone_in_rev-vdW-DF2": {"copies_by_their_bonds": {"N to 3 Rh": 9}}, "search": "The learned potential PET-MAD began 18 scans and 40 guesses with the bonds half made, tried tops in 64 further arrangements of the spectators, and refined the lowest. DFT tried 3 of its lowest paths, and a lower one may exist. Moves between sites, of the spectators too, are taken to be faster than the step.", "known_errors": ["Against 15 barriers of small molecules on Ru, Rh, Ir and NiAl, derived from measurements (three are those of functionals that match molecular beams, one of them RPBE), the mean absolute error was 0.41 eV (46% of the mean size) in rev-vdW-DF2, 0.50 (55%) in r²SCAN+rVV10, 0.35 (39%) in optB88-vdW and 0.16 (18%) in RPBE. On average rev-vdW-DF2 put the 7 from the gas 0.56 eV (77%) too low, the 5 splittings on the surface 0.29 eV (31%) too low and the 3 recombinations 0.28 eV (22%) too high. In rev-vdW-DF2, 29 differences between them of over 0.2 eV (0.87 on average) were 58% off, and 86% had the right sign. So rev-vdW-DF2 missed our pass mark (0.2 eV and 25%, with differences under 50% off and 85% right in sign). RPBE met it. Trends between faces are barely tested. No measured case had a halogen, a precursor or a large ligand, or was on Mo or a silicide.", "In all 26 whole reactions that were checked against tabulated enthalpies (of metal halides, carbonyls and RuO₄), all four methods put the way from the gaseous precursor to the film too far uphill, by a mean 1.6 to 1.9 eV a molecule (47% to 57% of the mean size). Their spread doesn't show this error, and how it's shared among the steps is unknown.", "That check is of clean faces. Among spectators only two values were checked, water's binding among O on Ru and CO's barrier to burning among O on Rh (with 0.44 of a layer, against the measured 0.5), and the mean absolute error was 0.18 eV (20% of the mean size) in rev-vdW-DF2, 0.33 (37%) in r²SCAN+rVV10, 0.18 (21%) in optB88-vdW and 0.27 (30%) in RPBE. These are too few for a pass.", "A lower arrangement may exist. A fragment that is no step's reactant has seldom had such a start.", "Of 161 random states and tops on covered faces, a search twice as long from another seed found one lower by over 0.1 eV for 29 (18%), by 1.12 eV at most, and only a higher one for 25. It found one for 1 of the 2 that had none.", "In 14 random cases with no spin in the narrower cells, VASP's r²SCAN+rVV10 gave the saddles' heights over their two ends within 0.008 eV of this program's on average (1.0% of their mean size), and 0.04 eV at worst."], "outcome": "The top is a saddle that was converged on DFT's forces, with a negative curvature along its mode. DFT relaxations from its two sides gave the structures before and after it. Those could stop at 0.05 eV/Å, so either may be a shelf and no true minimum.", "top_above_the_reactants_eV": {"covered": {"rev-vdW-DF2": 0.78, "r²SCAN+rVV10": 0.63, "optB88-vdW": 0.88, "RPBE": 1.82, "range": "1.19 eV, 116% of their mean size (0.25 eV without RPBE)"}, "clean": {"rev-vdW-DF2": 0.7, "r²SCAN+rVV10": 0.82, "optB88-vdW": 0.71, "RPBE": 0.42}}, "top_above_the_free_molecule_eV": {"covered": {"rev-vdW-DF2": -1.57, "r²SCAN+rVV10": -2.22, "optB88-vdW": -1.52, "RPBE": 1.56, "range": "3.78 eV, 220% of their mean size (0.70 eV without RPBE)", "signs": "differ, but only by RPBE's"}, "clean": {"rev-vdW-DF2": -2.86, "r²SCAN+rVV10": -3.4, "optB88-vdW": -2.8, "RPBE": -0.56}}, "rise_of_the_top_from_the_clean_face_eV": {"rev-vdW-DF2": 1.28, "r²SCAN+rVV10": 1.18, "optB88-vdW": 1.28, "RPBE": 2.11, "range": "0.93 eV, 64% of their mean size (0.10 eV without RPBE)", "signs": "agree"}, "entrance": "PET-MAD pressed the molecule through the layer onto the slab and lifted it off in several ways, and DFT relaxed only the highest point of the lowest one or two, with the height of its centre held and springs that keep its bonds from stretching far, which can raise it. A point whose layer then moved by over 0.8 Å is passed over, so the easiest way in may be lower. It lay 3.0 Å from the slab, and at -0.72 eV against the free molecule in rev-vdW-DF2. So no clear barrier over the gas was seen, but the potential may hide one further in.", "rates": {"about": "By transition-state theory, at kT/h over the highest in free energy of the top and the two sides, with no tunnelling, diffusion or count of equivalent paths. Where two fragments meet, a constant is per site, and is to be multiplied by both coverages. The adsorbate's atoms vibrate harmonically on a rigid slab, with imaginary modes and those under 50 cm⁻¹ raised to that, which understates the entropy of what is loosely bound. They leave out the layer's own vibrations and the entropy of its arrangements. The products apart have no energy here, so no rise to them is counted.", "°C": [200, 300, 400], "forward": {"rev-vdW-DF2_zero_point_change_to_the_top_eV": -0.15, "rev-vdW-DF2_prefactor_over_the_top_at_300_°C_per_s": "1.0e+11", "log10_rate_constant_per_s": {"rev-vdW-DF2": [4.4, 5.5, 6.4], "r²SCAN+rVV10": [5.9, 6.8, 7.4], "optB88-vdW": [3.3, 4.6, 5.6], "RPBE": [-6.7, -3.6, -1.4], "range": [12.6, 10.4, 8.8], "range_without_RPBE": [2.6, 2.2, 1.8]}}, "from_the_gas": {"about": "Of an ideal gas that is trapped at every collision, and then either leaves or takes this step, on 15 sites a nm². It assumes a free way to where the path begins, which may be a ready hole in the layer, so the real chance may be orders of magnitude lower.", "collisions_per_site_and_s_at_10_Pa": [5200.0, 4700.0, 4300.0], "log10_chance_per_collision_if_the_way_in_is_free": {"rev-vdW-DF2": [0.0, 0.0, 0.0], "r²SCAN+rVV10": [0.0, 0.0, 0.0], "optB88-vdW": [0.0, 0.0, 0.0], "RPBE": [-24.0, -21.3, -19.3], "range": [24.0, 21.3, 19.3], "range_without_RPBE": [0.0, 0.0, 0.0]}}}, "in_rev-vdW-DF2": {"apart": {"Rh(Me-amd)(CO)2*": "Rh to 3 Rh; C to 1 Rh (×2)"}, "along_the_path": {"before": {"eV_against_the_top_on_the_structures_mesh": -0.5, "parting_C13–H16_Å": 1.12, "bonded": "Rh to 3 Rh; N to 1 Rh (×2); C to 1 Rh (×2)"}, "top": {"eV_against_the_top_on_the_structures_mesh": 0.0, "parting_C13–H16_Å": 1.55, "bonded": "Rh to 3 Rh; N to 1 Rh (×2); C to 1 Rh (×3); H to 1 Rh"}, "after": {"eV_against_the_top_on_the_structures_mesh": -0.64, "parting_C13–H16_Å": 2.56, "bonded": "Rh to 3 Rh; N to 1 Rh (×2); C to 1 Rh (×3); H to 3 Rh"}}, "at_the_top": {"bonds_to_the_slab_Å": {"Rh1–Rh(s)": [2.6, 2.7, 2.87], "N6–Rh(s)": [2.07], "C7–Rh(s)": [2.17], "N12–Rh(s)": [2.12], "C13–Rh(s)": [2.28], "H16–Rh(s)": [1.62], "C17–Rh(s)": [1.97]}, "own_bonds_Å": {"Rh1–N6": 2.22, "C2–N6": 1.46, "N6–C7": 1.46, "C7–C8": 1.52, "Rh1–N12": 2.22, "C7–N12": 1.44, "N12–C13": 1.41, "Rh1–C17": 2.02, "C17–O18": 1.2, "Rh1–C19": 1.83, "C19–O20": 1.17}, "bader_charge_e": -0.66, "bader_charges_e": {"Rh1": 0.52, "C2": 0.33, "N6": -0.91, "C7": 0.54, "C8": 0.02, "N12": -0.98, "C13": 0.28, "C17": 0.77, "O18": -1.14, "C19": 0.91, "O20": -1.15}, "work_function_eV": {"the_layer_alone": 3.68, "with_it": 3.83}, "wavenumbers_cm-1": "855i 52 65 76 90 102 117 142 180 191 206 243 249 251 283 309 320 336 361 372 384 389 446 465 476 512 518 535 544 586 708 804 847 991 1018 1056 1077 1089 1127 1158 1174 1222 1329 1374 1397 1407 1423 1429 1445 1692 1907 1912 2887 2890 2936 2949 3008 3010 3043 3053", "to_the_nearest_spectators_Å": ["H11–H(l) 2.04", "O18–H(l) 2.46", "O18–H(l) 2.48"], "structure_Å": "Rh1 0.00 0.00 2.06; C2 2.67 -1.59 2.83; H3 3.73 -1.82 2.62; H4 2.57 -1.23 3.87; H5 2.10 -2.52 2.72; N6 2.13 -0.61 1.89; C7 2.69 0.73 1.89; C8 3.71 1.06 2.97; H9 3.21 1.13 3.96; H10 4.22 2.01 2.76; H11 4.47 0.28 3.03; N12 1.53 1.58 1.83; C13 1.72 2.96 2.07; H14 0.78 3.51 2.15; H15 2.35 3.16 2.95; H16 2.88 3.71 1.37; C17 -1.72 1.06 2.06; O18 -2.40 1.52 2.94; C19 -0.71 -1.32 3.11; O20 -1.16 -2.22 3.70; Rh(s) -0.51 -1.16 -0.21; Rh(s) -1.77 1.12 0.10; Rh(s) 0.89 1.24 -0.17; Rh(s) 2.18 -1.15 -0.11; Rh(s) 3.52 1.12 -0.08; Rh(s) 2.19 3.55 -0.08; H(l) 6.18 -0.37 2.12; H(l) -4.43 2.67 2.19; H(l) -1.80 3.81 2.21"}}, "notes_on_the_results": {"doubts": ["Rh(Me-amd)(CO)2* on the clean face has a ligand that touches its Rh only by another atom than the usual C, which is 2.60 Å away."]}, "run_times": ["a search for a fragment's layers with the learned potential PET-MAD (162 atoms): 2,649 s on 16 vCPUs (AMD EPYC).", "anneals by molecular dynamics, and relaxations with a learned potential, and not DFT (118 atoms): 111 s on one shared H100.", "relaxations with a learned potential, and not DFT (118 atoms): 1 s on one shared H100.", "rev-vdW-DF2 relaxation of a slab in our DFT code, 4 runs (118 atoms): 83 to 121 s each on 16 vCPUs (AMD EPYC).", "rev-vdW-DF2 single point on a slab in our DFT code, with a search for lower electronic states, 4 runs (118 to 138 atoms): 56 to 1,176 s each on 16 vCPUs (AMD EPYC).", "a search for a fragment's poses with the learned potential PET-MAD (120 atoms): 2,304 s on 16 vCPUs (AMD EPYC).", "a search for a step's saddles with the learned potential PET-MAD, 2 runs (120 to 138 atoms): 1,268 to 2,897 s each on 16 vCPUs (AMD EPYC).", "a search for a fragment's poses among spectators with the learned potential PET-MAD (138 atoms): 1,703 s on 16 vCPUs (AMD EPYC).", "rev-vdW-DF2 search for a saddle and its ends in our DFT code, with the learned potential PET-MAD choosing the steps (138 atoms): 1,790 s on 16 vCPUs (AMD EPYC).", "r²SCAN+rVV10 single point on a slab in our DFT code, with a search for lower electronic states, 2 runs (118 to 138 atoms): 341 to 591 s each on 16 vCPUs (AMD EPYC, Intel Xeon).", "optB88-vdW single point on a slab in our DFT code, with a search for lower electronic states, 2 runs (118 to 138 atoms): 131 to 415 s each on 16 vCPUs (AMD EPYC, Intel Xeon).", "RPBE single point on a slab in our DFT code, with a search for lower electronic states, 2 runs (118 to 138 atoms): 106 to 169 s each on 16 vCPUs (AMD EPYC, Intel Xeon).", "rev-vdW-DF2 force constants of an adsorbate by finite differences in our DFT code, 4 runs (138 atoms): 1,088 to 4,760 s each on 16 vCPUs (AMD EPYC, Intel Xeon)."]}